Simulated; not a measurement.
{"formula": "LuNiC2", "space_group": "Amm2", "property": "sound speeds, the Debye temperature, and rough estimates of the thermal conductivity", "method": {"name": "Christoffel's equation for sound, starting from the crystal as relaxed in revPBE+D3", "program": "dft", "run_in": "revPBE+D3", "by_quantity": ["Debye temperature, longitudinal speed of sound, transverse speed of sound: revPBE+D3, from the elastic constants"], "in_general": "The elastic constants, from strained cells in the ground state's own method, give the speeds and the Debye temperature. Cahill's model gives the conductivity of a glass, and Slack's formula a rough one for the crystal, with no scattering calculated and the anharmonicity guessed from Poisson's ratio. In our test on 51 measured crystals, with r²SCAN's elastic constants, Slack's was typically off by a factor of 2.6, either way. The ground state's own program gives the stresses. Our own scripts fit the elastic constants to them, and apply the published formulas."}, "structure": {"cell": {"a": 3.394, "b": 4.464, "c": 5.92}, "sites": [["Lu", "2a", 0, 0, 0], ["Ni", "2b", 0.5, 0, 0.3893], ["C", "4e", 0.5, 0.1543, 0.6993]], "relaxed_in": "revPBE+D3", "starting_structure": "a calculated one from the Materials Project"}, "values": {"longitudinal_sound_speed_of_a_polycrystal_in_km/s": 5.82, "shear_sound_speed_of_a_polycrystal_in_km/s": 3.41, "Debye_mean_of_the_sound_speeds_in_km/s": 3.75, "highest_sound_speed_in_any_direction_in_km/s": 6.84, "lowest_sound_speed_in_any_direction_in_km/s": 3.15, "acoustic_impedance_of_a_polycrystal_in_MRayl": 55.5, "Debye_temperature_from_the_elastic_constants_in_K": 499, "least_lattice_thermal_conductivity_at_300_K_by_Cahill's_model_in_W/(m_K)": 1.19, "lattice_thermal_conductivity_at_300_K_by_Slack's_formula_in_W/(m_K)": null}, "notes_on_the_results": {"notes": ["Sound, from the elastic constants by the DFT code's revPBE+D3: in a polycrystal 5.82 km/s lengthwise and 3.41 in shear, from a bulk modulus of 175 GPa, a shear modulus of 111 GPa and a density of 9.54 g/cm³. Its acoustic impedance is 55.5 MRayl.", "The three waves' speeds in km/s are 4.86, 3.25 and 3.15 along a; 6.79, 3.87 and 3.15 along b; 6.17, 3.87 and 3.25 along c. Over all directions they range from 3.15 to 6.84.", "Debye temperature: 499 K, from a mean speed of 3.75 km/s, which is over the single crystal's directions and weights the slowest waves most.", "Cahill's model gives 1.19 W/(m K) at 300 K for the conductivity that its lattice would have as a glass, which is roughly the least that it could have.", "In revPBE+D3 it is a metal, whose electrons carry and scatter heat, so Slack's estimate is left out."]}, "run_times": {"this_calculation": ["revPBE+D3 relaxation in a fixed cell for the elastic constants, 6 runs (4 atoms, 8,800 k-points): from 85 s (5 steps) to 5.0 min (6 steps) on 16 vCPUs, summing to 17 min."]}}